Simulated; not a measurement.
{"formula": "Bi2Te2S", "space_group": "R-3m", "property": "point defect", "of": {"defect": "Pb on Bi's site"}, "method": {"name": "HSE06 supercell at one k-point, with the atoms held where r²SCAN+rVV10 left them after a search in PBEsol, and corrected for its size", "program": "VASP 6.6.1, with our DFT code for the band gap and the permittivities, and pydefect 0.10.1 for the correction", "known_error": "Only two deep acceptors' levels were checked, which were 0.06 and 0.13 eV deeper than measured."}, "notes": ["Charges from +1 to −1 were calculated, in a supercell of 50 atoms whose images lie 11.3 Å apart. There, at one mean-value k-point, away from Γ, VASP relaxed six defect structures with PBEsol, and then, with r²SCAN+rVV10, the best at each charge that the defect held. A relaxation stops, often at its first step in the second functional, once it is predicted to gain under 4 meV more in the first or 8 meV in the second, and that gain is counted. One that runs out of steps may have up to 50 meV left. The size correction (after Kumagai and Oba) uses a static permittivity of 16 to 84 by axis.", "Spin–orbit coupling is left out, and could move a level in the 6p shell of Pb by half an eV or more, though hardly one in its 6s shell.", "Only the nearest neighbours are listed, so longer bonds may be left out.", "A shallow level's depth isn't the hybrid's own, since the model takes its mass and permittivity from the study in r²SCAN.", "The remaining notes are on the crystal's structure and ground state.", "The ground state's two gaps alone don't show whether spin–orbit coupling has inverted the bands.", "Without spin–orbit coupling, the gap in r²SCAN+rVV10 of a compound of Pb, Bi or Po can be far wider than the real one, as it is in PbTe and Bi₂Te₃.", "With spin–orbit coupling a gap in r²SCAN+rVV10 is usually too narrow, unless the bands are inverted, so it needn't be nearer the real one than the gap without."], "caution": "The crystal's structure or ground state is in some doubt; see the notes after the results.", "structure": {"cell": {"a": 4.256, "c": 30.538}, "sites": [["Bi", "6c", 0, 0, 0.3901], ["Te", "6c", 0, 0, 0.2185], ["S", "3a", 0, 0, 0]], "relaxed_in": "r²SCAN+rVV10", "starting_structure": "a measured one from the Crystallography Open Database"}, "values": {"host_band_gap_eV": 0.78, "stable_charges": [0, -1], "transition_levels": [{"charges": "0/-1", "above_valence_band_eV": 0.0, "below_conduction_band_eV": 0.78, "kind": "shallow acceptor"}]}, "ground_state": {"method": "r²SCAN+rVV10", "program": "our DFT code", "energy_above_hull_meV_per_atom": 0, "magnetic_order": "none"}, "notes_on_the_results": {"notes": ["VASP then ran HSE06 on three of the defect's structures and on the perfect cell, with the atoms held. Those are the states that were stable in r²SCAN or might become so, and the hybrid hasn't tested any other charge. The valence-band top is the perfect cell's highest level, moved by r²SCAN's step from its k-point to the true top, and the gap of 0.8 eV is HSE06's by our DFT code. These values leave out spin–orbit coupling, which narrows the ground state's gap by 0.41 eV.", "As the Fermi level rises through the gap, the defect's charge goes from 0 to −1. (0/−1) is shallow: no deeper state of its hole was found, and a hydrogen-like model with a calculated band mass of 0.27 free-electron masses binds it by under 0.01 eV. No positive state was found to be stable in the gap (though the crossing (+1/−1) lies only 0.05 eV inside the valence band).", "Counting from the valence-band top, the study from r²SCAN+rVV10's energies, in the same gap, has (0/−1) shallow, under 0.01 eV from the valence-band top by a hydrogen-like model.", "At a charge of −1, it has 3 S at 3.07 Å and 3 Te at 3.11 to 3.13 Å, where Bi had 3 S at 3.01 Å and 3 Te at 3.03 Å.", "The remaining notes are on the crystal's structure and ground state.", "Learned potentials relaxed some other structures of this formula and put them higher, and DFT didn't calculate them, so one may still be lower."]}, "run_times": {"this_property": ["Our DFT code, r²SCAN single point, 2 runs (5 atoms): 3 s (64 k-points) and 5 s (338 k-points) on 4 vCPUs (AMD EPYC).", "Our DFT code, r²SCAN single point with band energies, 3 runs (5 atoms): from 3 s (169 k-points, bands at 3 k-points) to 6 s (169 k-points, bands at 88 k-points) on 4 vCPUs, summing to 14 s.", "Our DFT code, HSE06 single point with band energies (5 atoms, 100 k-points, bands at 3 k-points): 28 s on 16 vCPUs (AMD EPYC).", "Our DFT code, r²SCAN DFPT Γ-point phonons, permittivity and Born charges with their ground state (5 atoms, 338 k-points, further k-points of its own for the field's response): 2.3 min on 4 vCPUs (Intel Xeon 6975P-C).", "pydefect, finite-size charge corrections, 9 runs: 2 to 3 s each on 4 vCPUs, summing to 19 s.", "Its runs, timed or not, include those on the perfect crystal, and the semilocal search for the defect's structures."]}}